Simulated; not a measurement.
{"formula": "PbSe", "space_group": "Fm-3m", "property": "the elastic constants, and the bulk, shear and Young's moduli, in a hybrid", "method": {"name": "small strains in a hybrid, starting from the crystal as relaxed in r²SCAN0", "program": "dft", "run_in": "r²SCAN0", "as_run": ["The DFT code strained the relaxed crystal in r²SCAN0. Its stresses are corrected for a coarse k-mesh by runs of r²SCAN."], "in_general": "The crystal is strained slightly along each independent direction, in the hybrid that relaxed it and its own magnetic order. Each cell's atoms are relaxed on a coarse k-mesh, and r²SCAN's change of stress on a fine one corrects for that, except in a magnetic or correlated insulator, or where a strain nearly closes r²SCAN's gap. The moduli are Hill's means at 0 K. The DFT code relaxes the crystal and each strained cell's atoms, and gives the stresses. Our own scripts combine them and fit the constants."}, "notes": ["The DFT code strained the relaxed crystal in r²SCAN0. Its stresses are corrected for a coarse k-mesh by runs of r²SCAN."], "values": {"bulk_modulus_in_GPa": 54, "shear_modulus_in_GPa": 31, "Young's_modulus_in_GPa": 79}, "structure": {"cell": {"a": 6.157}, "sites": [["Pb", "4a", 0, 0, 0], ["Se", "4b", 0.5, 0.5, 0.5]], "relaxed_in": "r²SCAN0", "starting_structure": "a measured one from the Crystallography Open Database"}, "notes_on_the_results": {"notes": ["Elastic constants in GPa (atoms relaxed under strains of about 1%): C₁₁ = 134, C₁₂ = 14.4, C₄₄ = 19.7.", "A polycrystal, by Hill's mean: bulk modulus 54.3 GPa, shear modulus 31.4 GPa, Young's modulus 78.9 GPa, Poisson's ratio 0.26.", "Held at the hybrid's lattice and not its own, and with its atoms relaxed, r²SCAN gives a bulk modulus of 54.0 GPa and a shear modulus of 30.2 GPa."]}, "run_times": {"this_calculation": ["r²SCAN relaxation in a fixed cell for the elastic constants, 3 runs (2 atoms, 1,024 k-points, 1 step): 3 to 8 s each on 4 vCPUs (AMD EPYC), summing to 18 s.", "r²SCAN0 relaxation in a fixed cell for the elastic constants, 2 runs (2 atoms, 5×5×5 k-mesh, 1 step): 19 to 20 s each on 16 vCPUs (Intel Xeon).", "r²SCAN single point for the elastic constants, 4 runs (2 atoms): from 1 s (5×5×5 k-mesh) to 3 s (1,024 k-points) on 4 vCPUs (AMD EPYC), summing to 8 s.", "Together these used 12 vCPU-minutes."]}}